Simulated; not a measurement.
{"formula": "C17H17NO4Zn", "space_group": "C2", "property": "band gap under pressure", "method": {"name": "r²SCAN+rVV10, from cells of slightly less and more volume with the shape and atoms relaxed, at 0 K", "program": "dft", "known_error": "In our tests of r²SCAN on nine mostly stiff crystals without moments, the gap's dE/d ln V was on average 1.0 eV from the measured one and its dE/dP 7 meV per GPa, though a soft crystal's error per GPa can be many times that."}, "notes": ["Its molecules, chains or layers are only weakly bound to one another, so the modulus, and any slope per GPa, is rough.", "The remaining notes are on the crystal's structure and ground state.", "The gap in r²SCAN+rVV10 is typically 20 to 30% too narrow, by our tests."], "structure": {"cell": {"a": 32.761, "b": 6.404, "c": 7.316, "beta": 90.54}, "sites": [["N", "4c", 0.1713, -0.0063, 0.1531], ["H", "4c", -0.0089, 0.7253, 0.2815], ["H", "4c", 0.0201, 0.0431, 0.1388], ["H", "4c", 0.0181, 0.3895, 0.7997], ["H", "4c", 0.0361, 0.064, 0.634], ["H", "4c", 0.038, 0.46, 0.4181], ["H", "4c", 0.072, 0.5922, 0.9595], ["H", "4c", 0.0937, 0.0997, 0.1354], ["H", "4c", 0.1065, 0.9314, 0.6452], ["H", "4c", 0.1123, 0.515, 0.4131], ["H", "4c", 0.1435, 0.4611, 0.9633], ["H", "4c", 0.1456, 0.813, 0.9369], ["H", "4c", 0.1568, 0.1338, 0.1605], ["H", "4c", 0.1623, 0.9002, 0.422], ["H", "4c", 0.17, 0.6964, 0.2669], ["H", "4c", 0.1818, 0.0299, 0.695], ["H", "4c", 0.1941, 0.2114, 0.8677], ["H", "4c", 0.2026, 0.5557, 0.514], ["Zn", "4c", 0.2328, 0.0557, 0.2352], ["C", "4c", 0.0239, 0.7485, 0.279], ["C", "4c", 0.0401, 0.927, 0.1997], ["C", "4c", 0.0494, 0.3346, 0.7994], ["C", "4c", 0.0501, 0.6005, 0.3557], ["C", "4c", 0.0593, 0.1509, 0.7083], ["C", "4c", 0.0821, 0.9585, 0.198], ["C", "4c", 0.0796, 0.4479, 0.8897], ["C", "4c", 0.0921, 0.6313, 0.3529], ["C", "4c", 0.0992, 0.0775, 0.7128], ["C", "4c", 0.1085, 0.8112, 0.2742], ["C", "4c", 0.1196, 0.3744, 0.8926], ["C", "4c", 0.1297, 0.187, 0.8067], ["C", "4c", 0.1541, 0.8453, 0.2847], ["C", "4c", 0.1716, 0.0945, 0.8252], ["C", "4c", 0.1718, 0.9145, 0.9654], ["C", "4c", 0.2106, 0.7873, 0.9394], ["C", "4c", 0.2212, 0.4267, 0.4618], ["O", "4c", 0.207, 0.3258, 0.3283], ["O", "4c", 0.2103, 0.6599, 0.8086], ["O", "4c", 0.2409, 0.8207, 0.0415], ["O", "4c", 0.2451, 0.8898, 0.4597]], "relaxed_in": "r²SCAN+rVV10", "starting_structure": "a measured one from the Crystallography Open Database"}, "values": {"gap_slope_with_pressure_meV_per_GPa": -153, "gap_slope_with_log_volume_eV": 1.78, "least_direct_gap_slope_with_log_volume_eV": 1.77, "hydrostatic_bulk_modulus_GPa": 11.7}, "ground_state": {"method": "r²SCAN+rVV10", "program": "dft", "energy_above_hull_meV_per_atom": 150, "band_gap_eV": 3.91, "magnetic_order": "none"}, "notes_on_the_results": {"notes": ["With 2% less and more volume (steps of 0.02 in ln V), and the shape and atoms relaxed, the pressure changes by +0.25 and −0.22 GPa, which is a bulk modulus of 11.7 GPa. Each 1% of volume changes a by 0.09%, b by 0.50% and c by 0.41%, and the angles too.", "The r²SCAN+rVV10 gap changes by −33 meV when squeezed and by +38 meV when stretched, so dE/d ln V is 1.78 eV and dE/dP is −152.5 meV per GPa.", "The gap stays direct, so the least direct gap has nearly the same slope.", "The remaining notes are on the crystal's structure and ground state.", "Its volume ends 6% smaller than in the measured structure from which it began. The calculation leaves out thermal and zero-point expansion."]}, "run_times": {"this_property": ["r²SCAN+rVV10 relaxation in a fixed cell, 9 runs (80 atoms, 60 k-points): from 33 s (1 step) to 2.0 min (9 steps) on 16 vCPUs, summing to 11 min.", "r²SCAN+rVV10 single point with band energies, 3 runs (80 atoms, bands at 30 k-points): from 17 s (20 k-points) to 43 s (15 k-points) on 16 vCPUs, summing to 79 s.", "Together these used 3.3 vCPU-hours."]}}